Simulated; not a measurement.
{"formula": "Sc2SbTe", "space_group": "R-3m", "property": "plasma frequency and Fermi velocity", "method": {"name": "r²SCAN+rVV10", "program": "The DFT code and BoltzTraP2 26.3.1", "known_error": "In our tests on 28 metals, its plasma frequencies missed the measured ones by 13% in the median and were mostly too high, most of all in the magnets Fe and FeSn, at 1.7 and 2.6 times the measured."}, "notes": ["BoltzTraP2 interpolated the bands from 512 irreducible k-points. The sums over the Fermi surface are at 300 K, without spin–orbit coupling. The plasma frequency is Drude's, unscreened. All electrons are taken to have one mean free path λ, which isn't calculated. Correlations that make electrons heavier are left out."], "caution": "The crystal's structure or ground state is in some doubt; see the notes after the results.", "values": {"plasma_frequency_eV": 4.09, "rms_fermi_velocity_1e5_m_per_s": 5.6, "resistivity_times_mean_free_path_1e-16_ohm_m2": 17.2, "lowest_plasma_frequency_eV": 3.88, "highest_plasma_frequency_eV": 4.19, "resistivity_times_mean_free_path_along_best_axis_1e-16_ohm_m2": 16.6, "resistivity_times_mean_free_path_along_worst_axis_1e-16_ohm_m2": 18.5}, "structure": {"cell": {"a": 4.142, "c": 20.368}, "sites": [["Sc", "6c", 0, 0, 0.2542], ["Sb", "3a", 0, 0, 0], ["Te", "3b", 0, 0, 0.5]], "relaxed_in": "r²SCAN+rVV10", "starting_structure": "a calculated one from the Alexandria database"}, "ground_state": {"method": "r²SCAN+rVV10", "program": "dft", "energy_above_hull_meV_per_atom": 34, "magnetic_order": "none"}, "notes_on_the_results": {"notes": ["The plasma frequency is 4.19 eV in the ab plane and 3.88 along c, with a root mean square of 4.09. On their own k-mesh, these sums have 0.51 states per eV and atom at the Fermi level.", "The resistivity times λ is 16.6 × 10⁻¹⁶ Ω m² in the ab plane and 18.5 along c, with a harmonic mean of 17.2.", "The remaining notes are on the crystal's structure and ground state.", "The crystal lies 34 meV per atom above another structure of this formula, one built by analogy with a form of Sc₂CTe, in space group P6_3/mmc."]}, "run_times": {"this_property": ["r²SCAN+rVV10 single point with band energies, 4 runs (4 atoms, 500 k-points): from 8 s (bands at 98 k-points) to 26 s (bands at 320 k-points) on 4 vCPUs (AMD EPYC), summing to 67 s.", "r²SCAN+rVV10 single point with band energies (4 atoms, 500 k-points, bands at 512 k-points): 9 s on 16 vCPUs (AMD EPYC).", "BoltzTraP2, band interpolation and Boltzmann transport, 3 runs (4 atoms, 5 bands): from 5 s (213 irreducible k-points) to 6 s (512 irreducible k-points) on 4 vCPUs (AMD EPYC), summing to 17 s.", "Together these used 8.0 vCPU-minutes."]}}